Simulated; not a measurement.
{"formula": "Ga4GeSb2Te", "space_group": "I-42m", "property": "orbital make-up of the electronic states", "method": {"name": "r²SCAN+rVV10, with Löwdin's projections of the states", "program": "our DFT code", "known_error": "In our tests on 61 crystals, our DFT code and VASP agreed within 0.05 eV on a centre and 1 point on a share nine times in ten, but another choice of orbitals often changes a share by 10 to 60% of itself, and typically moves a centre by 0.1 eV, or by 0.3 for an early metal's d and 0.7 for a metal's p."}, "notes": ["Our DFT code projects the states on free atoms' orbitals, made orthogonal by Löwdin's method, and our own script averages over energy, so counts and shares are approximate.", "A shell's centre is the mean energy of the middle 80% of its filled states, over all its element's atoms, and its marks are the means around their 10% and 90% points. Its count includes its share of the bonds, so a formally empty shell has one too.", "Energies are from the valence-band top, and states are counted down to −17 eV. A shell may have gaps between its marks, so its centre is a mean and needn't be a level. Weight in a distant band can pull a mark far out, and the centre too.", "The shares of the highest filled and the lowest empty state are means over any states that are degenerate with them. Those within 0.3 eV can differ, since a flatter band nearby can outweigh that state.", "The rest of the states lies in shells that aren't named, such as most elements' outer s, or in no orbital, as between the atoms.", "These states are calculated without spin–orbit coupling, which would split Sb 5p and Te 5p, and could mix or swap the make-up of the band edges.", "The remaining notes are on the crystal's structure and ground state.", "The ground state's two gaps alone don't show whether spin–orbit coupling has inverted the bands.", "Without spin–orbit coupling, a narrow gap in r²SCAN+rVV10 of a compound of Sb, Te, Hg or Tl can be too wide as well as too narrow.", "With spin–orbit coupling a gap in r²SCAN+rVV10 is usually too narrow, unless the bands are inverted, so it needn't be nearer the real one than the gap without."], "values": {"filled_shells": {"Ga 4s": {"electrons_per_atom": 1.1, "centre_eV": -6.86, "lower_mark_eV": -10.8, "upper_mark_eV": -3.3}, "Ga 4p": {"electrons_per_atom": 2.0, "centre_eV": null, "lower_mark_eV": null, "upper_mark_eV": -1.2}, "Ge 4s": {"electrons_per_atom": 1.2, "centre_eV": -8.81, "lower_mark_eV": -10.6, "upper_mark_eV": -4.6}, "Ge 4p": {"electrons_per_atom": 2.9, "centre_eV": -2.92, "lower_mark_eV": -6.8, "upper_mark_eV": -0.9}, "Sb 5s": {"electrons_per_atom": 1.4, "centre_eV": -9.63, "lower_mark_eV": -10.9, "upper_mark_eV": -5.2}, "Sb 5p": {"electrons_per_atom": 3.4, "centre_eV": -2.96, "lower_mark_eV": -6.6, "upper_mark_eV": -1.0}, "Te 5s": {"electrons_per_atom": 1.6, "centre_eV": -12.01, "lower_mark_eV": -12.4, "upper_mark_eV": -8.1}, "Te 5p": {"electrons_per_atom": 4.1, "centre_eV": -3.49, "lower_mark_eV": -6.4, "upper_mark_eV": -1.5}}, "shares_within_0.3_eV_of_the_valence_band_top_percent": {"Sb 5p": 40, "Ga 4p": 21, "Ge 4p": 18, "Te 5p": 17, "Ga 4s": 1, "the rest": 2}, "shares_within_0.3_eV_of_the_conduction_band_bottom_percent": {"Ga 4s": 33, "Ga 4p": 27, "Te 5s": 10, "Ge 4s": 9, "Sb 5p": 8, "Ge 4p": 4, "Te 5p": 3, "Sb 5s": 2, "the rest": 3}, "shares_of_the_highest_filled_state_percent": {"Sb 5p": 45, "Te 5p": 18, "Ge 4p": 17, "Ga 4p": 17, "Ga 4s": 1, "the rest": 2}, "shares_of_the_lowest_empty_state_percent": {"Ga 4s": 51, "Ge 4s": 13, "Sb 5s": 12, "Te 5s": 11, "Ga 4p": 11, "the rest": 1}}, "structure": {"cell": {"a": 6.023, "c": 12.047}, "sites": [["Ga", "8i", 0.228, 0.228, 0.1222], ["Ge", "2a", 0, 0, 0], ["Sb", "4d", 0, 0.5, 0.25], ["Te", "2b", 0, 0, 0.5]], "relaxed_in": "r²SCAN+rVV10", "starting_structure": "a calculated one, made by putting other elements into a structure from the Materials Project or the Crystallography Open Database and relaxing it with the learned potential PET-OMat"}, "ground_state": {"method": "r²SCAN+rVV10", "program": "our DFT code", "energy_above_hull_meV_per_atom": 5, "magnetic_order": "none"}, "notes_on_the_results": {"notes": ["Part of Ga 4p lies far down, among the s bands, which pull its lower mark down to −10.3 eV, and can pull its centre too, which comes out at −3.96 eV, so neither is given as a value."]}, "run_times": {"this_property": ["Our DFT code, r²SCAN+rVV10 single point with density of states (8 atoms, 6×6×6 k-mesh, 11×11×11 k-mesh for the density of states): 61 s on 16 vCPUs (Intel Xeon)."]}}